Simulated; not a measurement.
{"formula": "TaNi3", "space_group": "P2_1/m", "property": "relaxed structure and ground state", "method": {"name": "vdW-DF3-opt2", "program": "VASP 6.6.1", "in_general": "The crystal is relaxed with density functional theory in VASP, a plane-wave PAW code, using vdW-DF3-opt2, a nonlocal van der Waals functional, with spin. DFT starts from a learned potential's guess (PET-MAD or PET-OMat) where that lies near the starting structure, and from the starting structure too where the guess goes far. A few collinear magnetic orders are tried wherever a moment survives, and the relaxation keeps the starting symmetry unless such an order lowers it. All this is at 0 K, for perfectly ordered crystals, without zero-point energy, spin–orbit coupling or a Hubbard U. VASP gives the energies, forces and stresses, and our own optimiser moves the atoms and the cell, with the stress corrected for the finite cutoff."}, "structure": {"cell": {"a": 4.513, "b": 5.09, "c": 8.591, "beta": 100.8}, "sites": [["Ta", "2e", 0.1128, 0.25, 0.3779], ["Ta", "2e", 0.29, 0.25, 0.8727], ["Ni", "2e", 0.701, 0.25, 0.1267], ["Ni", "2e", 0.8679, 0.25, 0.6242], ["Ni", "4f", 0.2052, 0.0013, 0.1232], ["Ni", "4f", 0.3856, 0.5022, 0.6266]], "relaxed_in": "vdW-DF3-opt2", "starting_structure": "a calculated one from the Materials Project", "before_relaxation": {"space_group": "P2_1/m", "cell": {"a": 4.5, "b": 5.078, "c": 8.564, "beta": 100.88}, "sites": [["Ta", "2e", 0.1125, 0.25, 0.3782], ["Ta", "2e", 0.2895, 0.25, 0.8725], ["Ni", "2e", 0.7021, 0.25, 0.1266], ["Ni", "2e", 0.8658, 0.25, 0.6238], ["Ni", "4f", 0.2058, 0.0013, 0.1232], ["Ni", "4f", 0.3859, 0.5026, 0.6267]]}}, "values": {"volume_Å3_per_atom": 12.12, "density_g_per_cm3": 12.23, "formation_energy_eV_per_atom": -0.385, "band_gap_eV": 0.0, "magnetic_order": "none"}, "notes_on_the_results": {"notes": ["Relaxed TaNi₃: space group P2_1/m, 16 atoms in the primitive cell, 12.12 Å³ per atom, 12.23 g/cm³", "Neighbours: Ta1 has 12 Ni at 2.55 to 2.63 Å [anticuboctahedron]. Ta2 has 12 Ni at 2.55 to 2.61 Å [cuboctahedron]. Ni1 has 4 Ta (2 at 2.55, 1 at 2.57 and 1 at 2.59 Å) and 8 Ni at 2.56 to 2.61 Å [cuboctahedron]. Ni2 has 8 Ni at 2.53 to 2.66 Å and 4 Ta (2 at 2.55, 1 at 2.56 and 1 at 2.58 Å) [anticuboctahedron]. Ni3 has 8 Ni at 2.53 to 2.61 Å and 4 Ta at 2.58 to 2.63 Å [cuboctahedron]. Ni4 has 8 Ni at 2.52 to 2.66 Å and 4 Ta (1 at 2.57, 1 at 2.58 and 2 at 2.60 Å) [anticuboctahedron]. The shortest Ta–Ta distance is 3.57 Å.", "Formation energy: −0.385 eV per atom, from bcc Ta (space group Im-3m) and ferromagnetic fcc Ni (space group Fm-3m).", "Magnetism: no moments. No lower state came from starting with parallel spins.", "Band gap (vdW-DF3-opt2): none, so it is a metal. The density of states at the Fermi level, averaged over about 0.1 eV, is 0.49 per eV per atom."]}, "run_times": {"this_calculation": ["VASP, vdW-DF3-opt2 single point, 5 runs (16 atoms): from 3.0 min (120 k-points, light settings) to 6.2 min (270 k-points) on 32 vCPUs, summing to 20 min.", "The learned potential PET-OMat, finite-difference Hessian to precondition DFT's relaxation (16 atoms): 10 s on 4 vCPUs (AMD EPYC).", "VASP, vdW-DF3-opt2 relaxation (16 atoms, 108 k-points, 11 steps): 43 min on 32 vCPUs (AMD EPYC).", "VASP, vdW-DF3-opt2 single point with band energies (16 atoms, 270 k-points, bands at 184 k-points): 17 min on 32 vCPUs (Intel Xeon).", "Together these used 43 vCPU-hours."]}}